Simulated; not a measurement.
{"formula": "NaLiWCl6", "space_group": "P-31c", "property": "magnetic ordering temperature, exchange couplings and magnons", "method": {"name": "r²SCAN+U (U = 3 eV on W) fit to collinear orders' energies, with a classical Monte Carlo", "program": "The DFT code and UppASD 6.0.2", "known_error": "On oxides and fluorides with a U it was mostly too low, and came within a quarter of the measured ordering temperature for 7 of 9 in our first test but only 1 of 11 in a second, where it gave 0.1 to 2 times the measured one, and it was far too high for a ferromagnetic iodide."}, "notes": ["These values belong to the calculated collinear order, which may well not be the real one, and another order would have others.", "The couplings are from the energies of collinear orders, with the relaxed crystal held. 9 runs were made, in cells of up to 36 atoms. The k-meshes have 12 to 32 points.", "The Curie–Weiss temperature is much rougher than an ordering temperature, and can have the wrong sign where couplings compete.", "A coupling's neighbours are the number of such pairs that an atom of its first site has, on average.", "With the same couplings, quantum spins S would have mean-field and Curie–Weiss temperatures (S + 1)/S times as large as these classical ones.", "With a U the couplings and magnons may still be too strong. Classical spins order too low, which can hide that in the temperature.", "The values leave out spin–orbit coupling.", "The remaining notes are on the crystal's structure and ground state.", "The gap in r²SCAN+U may be too narrow, but a U on Mo or W can also open a gap in a crystal that is really a metal.", "The magnetic orders were compared without spin–orbit coupling, which is strong on W, and can change which is lowest.", "r²SCAN+U can choose the wrong magnetic order, or give one to a crystal that really has none."], "caution": "Some of these results are doubtful; see the notes after them.", "structure": {"cell": {"a": 6.391, "c": 12.087}, "sites": [["Na", "2b", 0, 0, 0], ["Li", "2c", "1/3", "2/3", 0.25], ["W", "2d", "2/3", "1/3", 0.25], ["Cl", "12i", 0.0186, 0.3661, 0.6358]], "relaxed_in": "r²SCAN+U (U = 3 eV on W)", "starting_structure": "a calculated one from the Alexandria database"}, "values": {"neel_temperature_K": null, "mean_field_temperature_K": null, "curie_weiss_temperature_K": -0.92, "model_keeps_the_order": null, "magnon_bandwidth_meV": null, "mean_spins_with_what_they_induce_μB": {"W": 2.0}, "chief_couplings": [{"pair": "W–W", "distance_Å": 6.39, "neighbours": 6, "spins": "67% opposed", "J_meV": -0.2}, {"pair": "W–W", "distance_Å": 7.08, "neighbours": 6, "spins": "33% opposed", "J_meV": 0.16}]}, "ground_state": {"method": "r²SCAN+U", "program": "dft", "energy_above_hull_meV_per_atom": 0, "magnetic_order": "antiferromagnetic", "kind_of_order_is_decided_in_this_method": false}, "notes_on_the_results": {"notes": ["They are fitted to E = −Σ J e·e over pairs of unit vectors, so a positive J favours parallel spins. There are 2 couplings, out to 7.1 Å, which take in those of longer bonds. The fit misses the energies by 0.00 meV per spin, where those energies span 1.4 meV per spin.", "All of one atom's couplings add up to: W +0.72 meV. In such a sum each counts as positive where it favours this order. In the model, parallel spins lie 0.48 meV per spin above this order, with the structure held.", "Cooled in UppASD, the model ends in a spiral or canted state, under 0.01 meV per spin below this order. That gain is 1.1% of the cooled state's energy. In that state the W–W pairs at 6.39 Å that are parallel in this order have a mean cosine of +0.41, and the W–W pairs at 6.39 Å that are opposed in this order have a mean cosine of −0.80. The gain is under twice what the fit misses its own energies by, so it doesn't show which state is really lower.", "In a classical Monte Carlo (UppASD) the cooled state orders at 0.86 K, against 2.8 K in mean field. Since that state isn't the collinear order that was calculated, neither of its temperatures is given as a value. In one direction the order has next to no stiffness, so the Monte Carlo's figure depends much on the shape of the sample that was simulated, and isn't given as a value.", "The remaining notes are on the crystal's structure and ground state.", "The magnetic order is undecided, since the lowest states are too close to rank with confidence.", "The gap depends on the order: in r²SCAN+U and on the same k-points, another state, with a net moment of 2.0 μB per formula unit, has a gap that is 0.25 eV narrower."]}, "run_times": {"this_property": ["r²SCAN+U single point, 7 runs (36 atoms, spin-polarised): from 10 s to 22 s (both of those: 12 k-points) on 16 vCPUs (Intel Xeon), summing to 2.0 min.", "r²SCAN+U single point, 2 runs (18 atoms, 32 k-points, spin-polarised): 25 to 29 s each on 4 vCPUs (Intel Xeon).", "UppASD, classical Heisenberg Monte Carlo temperature scan with the model's ground state (4 spins and 24 couplings per cell, supercells of some thousands of spins): 29 s on 16 vCPUs (Intel Xeon).", "Together these used 43 vCPU-minutes."]}}